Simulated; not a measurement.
{"formula": "Sr2RhIr3As4", "space_group": "P-4m2", "property": "Bader charges", "method": {"name": "r²SCAN, with Bader's analysis of the density", "program": "our DFT code", "known_error": "In our tests on over 100 crystals, our DFT code's and VASP's mean charges of an element differed by 0.01 e in the median, and by about 0.3 e at most, in perchlorates, where our DFT code's match a calculation with all the electrons."}, "notes": ["Sites are numbered by element in the order of the structure's list, and are given only where an element's atoms differ by 0.05 e or more.", "A Bader charge is not an oxidation state: in a salt it's usually smaller, and in an alloy it also counts how the atoms share the space.", "Our own script averages the atoms' charges, and gives any maximum of the density on a bond between two like atoms of a non-metal or metalloid to those atoms.", "Electrons between the atoms, as in an electride, count as an atom's unless the density has a maximum there.", "The values leave out spin–orbit coupling."], "caution": "The crystal's structure or ground state is in some doubt; see the notes after the results.", "structure": {"cell": {"a": 4.357, "c": 9.911}, "sites": [["Sr", "2g", 0, 0.5, 0.257], ["Rh", "1a", 0, 0, 0], ["Ir", "1b", 0.5, 0.5, 0], ["Ir", "2g", 0, 0.5, 0.6159], ["As", "1c", 0.5, 0.5, 0.5], ["As", "1d", 0, 0, 0.5], ["As", "2g", 0, 0.5, 0.867]], "relaxed_in": "r²SCAN", "starting_structure": "a calculated one from the Alexandria database"}, "values": {"mean_charges_e": {"Sr": 1.4, "Rh": -0.27, "Ir": -0.72, "As": -0.1}, "charges_of_unlike_sites_e": {"Ir1": -0.59, "Ir2": -0.78, "As1": -0.02, "As2": -0.02, "As3": -0.17}, "mean_basin_volumes_Å3": {"Sr": 16.9, "Rh": 19.0, "Ir": 21.7, "As": 17.5}}, "ground_state": {"method": "r²SCAN", "program": "our DFT code", "energy_above_hull_meV_per_atom": 43, "magnetic_order": "ferromagnetic", "kind_of_order_is_decided_in_this_method": false}, "notes_on_the_results": {"notes": ["The remaining notes are on the crystal's structure and ground state.", "The magnetic order is undecided, since the lowest states are too close to rank with confidence. DFT often gives a metal weak moments that the real one lacks, so this one's may not be real."]}, "run_times": {"this_property": ["Our DFT code, r²SCAN single point with Bader charges (10 atoms, 512 k-points, spin-polarised): 39 s on 16 vCPUs (AMD EPYC)."]}}